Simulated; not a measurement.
{"material": "amorphous Ta₈₈Sc₁₂ oxide", "nominal_atomic_percent": {"O": 70.41, "Sc": 3.55, "Ta": 26.04}, "how_its_cells_were_made": "The learned potential PET-MAD-S 1.6 cooled 6 melts of about 101 atoms (starting temperature 4100 to 4400 K) at 90 to 97 K/ps, with its pressure corrected to DFT's, to 45% of their starting temperature, and then to 300 K in a few ps. VASP, in r²SCAN+rVV10 without spin, then relaxed each glass's atoms and volume at 0 K. Springs kept the hot anions from pairing. So fast a quench leaves more disorder than a real glass has, and the composition may really crystallise or unmix.", "cell": "Number 2 of 6. One cell's values scatter about the glass's.", "atoms_in_the_cell": {"O": 72, "Sc": 3, "Ta": 27}, "structure": {"method": "A learned potential's quench, last relaxed in r²SCAN+rVV10 by our DFT code.", "cubic_cell_side_angstrom": 11.23, "positions_angstrom": {"O": [[7.58, 8.16, 0.2], [9.34, 1.67, 2.24], [4.32, 9.06, 6.92], [5.73, 7.82, 2.33], [6.32, 1.54, 1.54], [7.11, 1.3, 10.29], [8.62, 4.82, 5.73], [1.92, 10.44, 7.14], [3.36, 3.59, 9.5], [1.6, 7.64, 0.2], [9.38, 4.24, 3.27], [2.19, 6.25, 3.11], [5.91, 10.07, 11.05], [1.53, 9.63, 9.57], [0.81, 9.45, 4.47], [6.08, 4.17, 6.36], [7.07, 8.67, 8.73], [9.67, 8.2, 2.0], [5.38, 9.49, 4.43], [0.57, 3.72, 2.18], [4.68, 2.58, 4.98], [2.4, 4.27, 6.61], [8.2, 8.72, 3.85], [4.16, 7.14, 4.61], [3.16, 3.95, 0.93], [9.98, 0.78, 8.73], [8.96, 3.19, 10.09], [1.32, 7.06, 8.45], [1.24, 1.42, 8.86], [3.61, 1.87, 7.07], [10.24, 2.76, 7.48], [11.0, 1.49, 11.21], [5.69, 0.31, 6.59], [2.65, 3.43, 3.64], [6.35, 0.89, 4.06], [10.22, 9.0, 8.3], [0.06, 9.79, 0.63], [3.25, 11.18, 5.21], [6.85, 6.4, 5.01], [5.7, 6.82, 7.28], [7.13, 10.22, 2.31], [5.87, 3.89, 11.05], [5.67, 2.59, 8.56], [10.2, 10.49, 3.05], [6.41, 3.88, 3.27], [3.04, 8.91, 2.34], [10.11, 7.2, 10.33], [4.18, 8.55, 9.78], [0.32, 4.26, 4.7], [3.9, 0.18, 8.92], [7.66, 2.12, 6.77], [11.14, 6.13, 1.47], [5.69, 6.41, 10.34], [10.92, 0.03, 6.43], [9.9, 2.26, 5.07], [7.36, 4.67, 8.61], [7.84, 6.26, 2.44], [0.53, 3.94, 9.54], [9.72, 8.8, 5.81], [8.26, 10.81, 7.63], [11.04, 5.31, 7.29], [1.3, 1.71, 5.26], [8.61, 6.91, 7.5], [10.77, 6.91, 4.04], [4.01, 6.31, 1.09], [8.49, 0.02, 5.2], [0.7, 1.3, 2.5], [7.09, 9.02, 6.02], [3.13, 6.03, 9.72], [3.8, 1.57, 2.48], [2.59, 1.58, 0.09], [8.9, 10.95, 0.45]], "Sc": [[0.28, 10.66, 8.43], [10.52, 6.99, 8.4], [1.87, 4.95, 8.46]], "Ta": [[0.54, 5.55, 3.12], [10.94, 7.81, 0.58], [5.37, 8.01, 5.72], [10.24, 8.77, 4.03], [3.81, 7.4, 2.68], [5.47, 2.16, 3.11], [10.32, 4.09, 6.13], [10.63, 2.43, 9.62], [7.72, 5.09, 3.83], [1.37, 10.97, 5.41], [2.36, 8.03, 9.78], [4.27, 5.12, 10.92], [10.49, 2.58, 3.27], [9.23, 1.0, 6.77], [7.09, 10.32, 4.34], [8.5, 8.99, 7.38], [7.03, 3.16, 9.81], [7.12, 5.65, 7.02], [7.06, 0.11, 0.52], [2.77, 2.89, 5.46], [2.3, 2.6, 1.84], [5.76, 2.31, 6.71], [2.94, 1.73, 9.51], [3.96, 10.93, 7.04], [6.04, 8.27, 10.18], [7.52, 8.16, 2.05], [10.55, 0.11, 1.36]]}}, "density": {"method": "The volume that VASP's r²SCAN+rVV10 gave after the learned potential's quench.", "known_error": "It was 4% from the measured density (root mean square) in 45 oxide glasses and dense films.", "g_per_cm3": 7.24}, "thermal_conductivity": {"method": "Calculated by the harmonic theory of Allen and Feldman, in r²SCAN+rVV10 without spin, by our plane-wave PAW DFT code. That relaxed the cell's atoms again at its volume, to 0.003 eV/Å, and found its force constants by perturbation theory, at 500 eV and Γ. They were interpolated to 4×4×4 wavevectors, with the long-ranged forces of the Born charges. A mode's diffusivity sums its couplings to the others by the heat flux, and we gave that sum's delta function a Gaussian's standard deviation of 1.1 meV, which is four spacings of the lower half of the modes. The modes have Bose–Einstein statistics, and the structure is frozen at every temperature. Anharmonicity, the long free paths of sound waves, any electrons' heat and a film's interfaces are left out.", "known_error": "It usually reads low, and it failed its check on films. For about 55 bulk oxide glasses at room temperature, it gave a median 0.8 of the measured value, and 0.65 to 1.1 for eight in ten. About a quarter of those were measured as diffusivities, which we multiplied by our own heat capacities. For 19 oxide and nitride films the median was 0.8 too, but that range was 0.5 to 1.6, and it predicted the changes between one laboratory's films no better than assuming none. In–Zn and In–Ga–Zn oxides read 0.45 to 0.75, and no oxide of Hf or Zr could be checked. Other temperatures are nearly unchecked, and the cold values can be much lower still, as Si₃N₄'s was at 100 K.", "at_300_k_w_per_m_k": 0.662, "along_x_y_and_z_at_300_k_w_per_m_k": [0.676, 0.687, 0.622], "by_temperature_w_per_m_k": {"100 K": 0.348, "150 K": 0.469, "200 K": 0.554, "250 K": 0.616, "300 K": 0.662, "400 K": 0.721, "500 K": 0.756, "600 K": 0.778}}, "dielectric_response": {"method": "Perturbation theory in r²SCAN+rVV10 by our DFT code, on a shifted 2×2×2 mesh, with the ions' part from the harmonic modes at Γ. One soft mode can dominate that part in a cell.", "known_error": "These weren't themselves checked against measurements. In 356 oxide cells both constants were a median 2% above those of a method in VASP, whose static constant erred by about 25% against measured oxides. That one was 1.6 to 1.8 times too high for five of nine films with much La or Zr, and only 0.4 to 0.6 of the four highest measured constants, those of Nb₂O₅, SrTa₂O₆, LaLuO₃ and a bismuth borate.", "electronic_dielectric_constant": 4.27, "static_dielectric_constant": 19.1, "mean_born_charges_e": {"O": -2.48, "Sc": 4.11, "Ta": 6.16}}, "run_times": ["r²SCAN+rVV10 relaxation, perturbation theory with a field and Allen–Feldman sums in our DFT code (102 atoms): 616 s on 16 vCPUs (AMD EPYC)."]}